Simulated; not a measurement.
{"formula": "Dy2OS2", "space_group": "P2_1/c", "property": "band gap under pressure", "method": {"name": "r²SCAN, from cells of slightly less and more volume with the shape and atoms relaxed, at 0 K", "program": "our DFT code", "known_error": "In our tests of r²SCAN on nine mostly stiff crystals without moments, the gap's dE/d ln V was on average 1.0 eV from the measured one and its dE/dP 7 meV per GPa, though a soft crystal's error per GPa can be many times that; none of those tests used our PAW files with 4f in the core."}, "notes": ["With 4f held in the core, the band edges are those of the other electrons, and the real crystal may have a 4f level between them.", "The remaining notes are on the crystal's structure and ground state.", "Dy is calculated as trivalent, with its 4f electrons held in the core, so their moment and levels are left out. Its PAW file is pslibrary's, regenerated with an added f projector that was set by agreement with VASP.", "The gap in r²SCAN is usually too narrow, but the 4f levels that are left out, above all Pr's and Tb's, can really lie inside a wide gap, and make the real one narrower still."], "structure": {"cell": {"a": 8.256, "b": 6.879, "c": 6.849, "beta": 99.44}, "sites": [["Dy", "4e", 0.0763, 0.1434, 0.3218], ["Dy", "4e", 0.3613, 0.5539, 0.2497], ["O", "4e", 0.1166, 0.0871, 0.6498], ["S", "4e", 0.1801, 0.6344, 0.5754], ["S", "4e", 0.4236, 0.2229, 0.4697]], "relaxed_in": "r²SCAN", "starting_structure": "a measured one from the Crystallography Open Database"}, "values": {"gap_slope_with_pressure_meV_per_GPa": -17.4, "gap_slope_with_log_volume_eV": 1.72, "least_direct_gap_slope_with_log_volume_eV": 2.22, "hydrostatic_bulk_modulus_GPa": 98.7}, "ground_state": {"method": "r²SCAN", "program": "our DFT code", "energy_above_hull_meV_per_atom": 9, "band_gap_eV": 2.94, "magnetic_order_without_4f_moments": "none"}, "notes_on_the_results": {"notes": ["With 2% less and more volume (steps of 0.02 in ln V), and the shape and atoms relaxed, the pressure changes by +2.06 and −1.88 GPa, which is a bulk modulus of 98.7 GPa. Each 1% of volume changes a by 0.41%, b by 0.23% and c by 0.32%, and the angles too.", "The r²SCAN gap changes by −36 meV when squeezed and by +33 meV when stretched, so dE/d ln V is 1.72 eV and dE/dP is −17.4 meV per GPa.", "The least direct gap changes by −48 meV when squeezed and by +41 meV when stretched, so its dE/d ln V is 2.22 eV and its dE/dP is −22.5 meV per GPa."]}, "run_times": {"this_property": ["Our DFT code, r²SCAN relaxation in a fixed cell, 7 runs (20 atoms, 120 k-points): from 24 s (3 steps) to 44 s (5 steps) on 16 vCPUs (AMD EPYC), summing to 3.9 min.", "Our DFT code, r²SCAN single point with band energies, 3 runs (20 atoms, bands at 58 k-points): from 11 s (24 k-points) to 15 s (30 k-points) on 16 vCPUs (AMD EPYC), summing to 39 s.", "Together these used 73 vCPU-minutes."]}}